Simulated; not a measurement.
{"formula": "CuSeS", "space_group": "Pmn2_1", "property": "optical response and colour of a metal", "method": {"name": "r²SCAN", "program": "dft", "known_error": "In our tests on 21 metals, its reflectance near 633 nm missed the measured one by 4 percentage points in the median, but by 19 to 28 in copper, TiN and AuAl₂, and in an earlier test by 38 in VN."}, "notes": ["The spectrum is that of independent particles, without local fields or spin–orbit coupling. The free electrons' damping isn't calculated, but taken as 0.1 eV. The transitions between bands are smeared by 0.1 eV, and their lifetimes, which would smooth peaks and dips, are left out.", "A reflectance is a flat surface's at normal incidence, and the colour is that of its mirror reflection in daylight. They and ε are means over polarisations. The film is free-standing and has that mean ε, and the sunlight is AM1.5G. The sphere is far smaller than the wavelength, and a value for a range is a mean over photon energy. The dip is the lowest clear local minimum from 390 to 750 nm, and its place is only rough.", "r²SCAN puts the filled d bands of Cu too high, so any transitions from them begin too low, in a true metal by some tenths of an eV.", "The lowest plasmon is taken as the first energy at which ε₁ rises through zero with an ε₂ under 2, or under 5 if that zero is sharp. The strongest peak of energy loss can lie far higher. Over 8 eV ε₁ often grazes zero, so the plasmon can be many eV wide, and another zero could have counted. Its energy hasn't been tested against measurement."], "structure": {"cell": {"a": 3.677, "b": 4.883, "c": 5.995}, "sites": [["Cu", "2a", 0, 0.224, 0], ["Se", "2a", 0, 0.4299, 0.389], ["S", "2a", 0, 0.0714, 0.6085]], "relaxed_in": "r²SCAN", "starting_structure": "a calculated one from the Open Quantum Materials Database"}, "values": {"unscreened_plasma_energy_of_free_electrons_eV": 4.65, "least_unscreened_plasma_energy_over_polarisations_eV": 4.18, "polarisation_of_plasmon_and_onset": "along b", "lowest_plasmon_eV": 19.55, "interband_onset_eV": null, "reflectance_percent": {"450 nm": 30, "550 nm": 20, "633 nm": 21, "650 nm": 24}, "permittivity_at_633_nm": {"ε1": 1.3, "ε2": 2.8}, "dip_in_reflectance": {"wavelength_nm": 600, "reflectance_percent": 17}, "interband_ε2": {"0.5 eV": 21, "0.75 eV": 17, "1 eV": 11, "1.25 eV": 6.3, "1.5 eV": 4.3, "2 eV": 2.6, "3 eV": 9.2, "5 eV": 6.2}, "colour_CIELAB": {"L*": 53, "a*": 3, "b*": -15, "C*": 15}, "sunlight_absorbed_by_an_opaque_piece_percent": 52, "daylight_through_a_10_nm_film_percent": 67, "width_of_hyperbolic_range_eV": 0.0, "absorption_of_a_small_sphere_in_water_um2_per_um3": {"400 to 700 nm": 18, "700 to 1350 nm": 19}, "mean_interband_ε2_from_800_to_2500_nm": 11}, "ground_state": {"method": "r²SCAN", "program": "dft", "energy_above_hull_meV_per_atom": 50, "magnetic_order": "none"}, "notes_on_the_results": {"notes": ["The free electrons' plasma energy is 4.65 eV (4.7 along a, 5.0 along b and 4.2 along c). The plasmon is given for light polarised along b, where the crystal conducts best. That polarisation's ε₁ first rises through zero at 1.83 eV, but with an ε₂ of 3.5 that is too damped to count as a plasmon. With such a loss a zero counts only if its width is under a fifth of its energy, and this one's width is 0.53 eV. The lowest zero that is sharp, or has little loss, is the plasmon at 19.55 eV. By axis, the lowest plasmons are: 2.01 eV along a, none under 8 eV (a zero at 1.83 eV is too damped) along b and none under 8 eV (a zero at 1.76 eV is too damped) along c.", "Up to 8 eV, the mean ε₂ of the transitions between bands has local peaks of 9.2 at 3.0 eV and 9.1 at 7.0 eV. For light polarised along b, the ε₂ of the transitions between bands is already over 1 at 0.3 eV, the lowest energy that is looked at, so no onset is given. A clear window, in which it stays under 1 just above the plasmon, is looked for only where the plasmon lies under 5 eV.", "At 633 nm, by axis, ε is −0.66 + 2.2i along a, 1.8 + 3.0i along b and 2.9 + 3.3i along c. Depending on the polarisation, it reflects 29% along a, 16% along b and 17% along c, a contrast of 13 points.", "Between 0.5 and 5 eV, a small sphere of it in water absorbs with its most prominent peak at 1.71 eV, where its cross-section for each volume is 42 μm² per μm³ and ε is −3.7 + 3.2i for the polarisation that absorbs most. The sphere's plasmon needs ε₁ near −3.5 and a small ε₂.", "From 7.13 eV to 8 eV, the highest that is looked at, ε₁ is negative for one polarisation and positive for another, and that is the widest of several such stretches. But to count as hyperbolic it has to be larger in size than ε₂ in both, and no such range is 0.05 eV wide. Within that stretch it comes nearest at 7.99 eV, where ε is 2.0 + 5.4i along a, −2.0 + 7.2i along b and −0.29 + 7.1i along c."]}, "run_times": {"this_property": ["r²SCAN single point with independent-particle optics (6 atoms, 588 k-points, 294-point k-mesh for the optics, 75 bands, k·p interpolation between the k-points): 1.9 min on 4 vCPUs (Intel Xeon)."]}}